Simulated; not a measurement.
{"formula": "CdSe", "space_group": "P6_3mc", "property": "Pockels effect", "method": {"name": "r²SCAN perturbation theory for χ⁽²⁾, the Raman tensors and the Born charges, and r²SCAN+rVV10 finite displacements for the vibrations at Γ, in a clamped cell at 0 K and at low optical frequency", "program": "The DFT code, with our own scripts for combining those by Veithen, Gonze and Ghosez's formula", "known_error": "In our tests on three crystals whose gaps in r²SCAN are under 1.5 eV, CdSe's r was 0.9 times the measured one, GaAs's 1.4 times, and CuCl's had the wrong sign."}, "notes": ["r is in Voigt's notation, with x along a and z along c. Symmetry gives the entries that aren't listed, and all change sign in the inverted crystal.", "Each largest value is over all polarisations of the light and directions of the field. The field's sense, which isn't given, is the one that makes r positive, and its parts' signs follow that.", "A field E changes the refractive index n by −n³rE/2."], "caution": "Some of these results are doubtful; see the notes after them.", "structure": {"cell": {"a": 4.317, "c": 7.041}, "sites": [["Cd", "2b", "1/3", "2/3", 0], ["Se", "2b", "1/3", "2/3", 0.3759]], "relaxed_in": "r²SCAN+rVV10", "starting_structure": "a measured one from the Crystallography Open Database"}, "values": {"largest_r_pm_per_V": 4.05, "largest_n3r_pm_per_V": 66.0, "largest_n3r_over_the_permittivity_along_the_field_pm_per_V": 6.64, "of_the_largest_r": {"light_polarised": "along c", "field": "along c", "electrons_part_pm_per_V": 3.05, "ions_part_pm_per_V": 1.0, "clamped_permittivity_along_the_field": 9.94, "vibrations_that_give_most": [{"frequency_cm-1": 165, "part_pm_per_V": 1.0, "kinetic_energy": "59% on Se and 41% on Cd"}]}, "r_pm_per_V": {"r33": -4.05, "r13": 1.91, "r51": 1.85}, "electrons_parts_pm_per_V": {"r33": -3.05, "r13": 1.43, "r51": 1.41}, "ions_parts_pm_per_V": {"r33": -1.0, "r13": 0.48, "r51": 0.43}, "refractive_indices_for_light_polarised": {"across c": 2.517, "along c": 2.536}}, "measured": ["Measured: refractive index 2.452 (hexagonal, single crystal, at 3390 nm, in the basal plane).", "Measured: refractive index 2.5 (wurtzite, along c, 298 K, average between LO phonon and gap (n infinity)).", "Measured: refractive index 2.54 (single crystal, at 1060 nm, in the basal plane, 293 K).", "Measured: refractive index 2.471 (hexagonal, single crystal, at 3390 nm, along c).", "Measured: refractive index 2.4331 (hexagonal, single crystal, at 10000 nm, in the basal plane, 298 K).", "Measured: refractive index 2.4514 (hexagonal, single crystal, at 10000 nm, along c, 298 K)."], "ground_state": {"method": "r²SCAN+rVV10", "program": "dft", "energy_above_hull_meV_per_atom": 0, "magnetic_order": "none"}, "notes_on_the_results": {"notes": ["The electrons' response keeps r²SCAN's own gap, which is about 1.1 eV on its k-mesh, though a mesh can miss the band edges. The cell is clamped, as above its acoustic resonances, so the part that a piezoelectric strain adds is left out.", "The product n³r is largest for about the same light and field as r.", "The ratio of n³r to the clamped permittivity along the field is largest for about the same light and field as r.", "The k-points, the basis and the real-space grids leave an error of up to about 33% of the largest entry of χ⁽²⁾ or of the Raman tensors. That is the program's own bound, whose part from the k-points was 2 to 25 times the true error in our tests.", "The remaining notes are on the crystal's structure and ground state.", "At its size, the gap in r²SCAN+rVV10 is typically 20 to 40% too narrow, by our tests, and can be under half the real one."]}, "run_times": {"this_property": ["r²SCAN DFPT Raman tensors and χ⁽²⁾ with their ground state, 3 runs (4 atoms): from 4.3 min (144 k-points, 600-point k-mesh for the field's response in a reduced basis) to 12 min (600 k-points, 1,568-point k-mesh for the field's response in a reduced basis) on 16 vCPUs (Intel Xeon), summing to 28 min.", "r²SCAN+rVV10 finite-difference Γ-point phonons with their ground state (4 atoms, 245 k-points): 2.6 min on 16 vCPUs (Intel Xeon).", "r²SCAN DFPT permittivity and Born charges with their ground state (4 atoms, 245 k-points, 1,568-point k-mesh for the field's response in a reduced basis): 3.5 min on 4 vCPUs (Intel Xeon).", "Together these used 8.4 vCPU-hours."]}}